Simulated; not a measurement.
{"formula": "TiHg2Cd", "space_group": "P4/mmm", "property": "Bader charges", "method": {"name": "r²SCAN, with Bader's analysis of the density", "program": "our DFT code", "known_error": "In our tests on over 100 crystals, our DFT code's and VASP's mean charges of an element differed by 0.01 e in the median, and by about 0.3 e at most, in perchlorates, where our DFT code's match a calculation with all the electrons."}, "notes": ["A Bader charge is not an oxidation state: in a salt it's usually smaller, and in an alloy it also counts how the atoms share the space.", "Our own script averages the atoms' charges, and gives any maximum of the density on a bond between two like atoms of a non-metal or metalloid to those atoms.", "Electrons between the atoms, as in an electride, count as an atom's unless the density has a maximum there.", "The values leave out spin–orbit coupling.", "The remaining notes are on the crystal's structure and ground state.", "r²SCAN can give a metal moments that are too large, or that the real one lacks, and can choose the wrong order."], "structure": {"cell": {"a": 4.413, "c": 4.13}, "sites": [["Ti", "1a", 0, 0, 0], ["Hg", "2e", 0, 0.5, 0.5], ["Cd", "1c", 0.5, 0.5, 0]], "relaxed_in": "r²SCAN", "starting_structure": "a calculated one from the Materials Project"}, "values": {"mean_charges_e": {"Ti": 1.26, "Hg": -0.68, "Cd": 0.1}, "mean_basin_volumes_Å3": {"Ti": 12.9, "Hg": 24.2, "Cd": 19.2}}, "ground_state": {"method": "r²SCAN", "program": "our DFT code", "energy_above_hull_meV_per_atom": 60, "magnetic_order": "ferromagnetic"}, "run_times": {"this_property": ["Our DFT code, r²SCAN single point with Bader charges (4 atoms, 2,560 k-points, spin-polarised): 1.8 min on 4 vCPUs (AMD EPYC)."]}}